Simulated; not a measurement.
{"material": "Nb₃Ir on diamond(001)", "family": "contacts to diamond", "design": {"semiconductor": "diamond", "face": "(001)", "contact": "Nb3Ir", "termination": null}, "name": "Nb₃Ir on diamond(001)", "semiconductor": "diamond", "semiconductor_face": "(001)", "contact": "Nb3Ir", "contact_structure": "relaxed from COD 4124664", "contact_space_group": "Pm-3n", "spin": "none, so any magnetic order is left out", "terminating_element": null, "segregated_element": null, "method": "Periodic cells of alternating semiconductor and contact, each with two interfaces and its own orientation of the contact, which takes the strain. The learned potential PET-MAD chose each cell's endings and arrangement. Our DFT code then relaxed all but the semiconductor's middle in r²SCAN (PAW, 480 eV). A barrier joins r²SCAN's Fermi level to the bulk's HSE06 band edges through the electrostatic potential in that middle, with spin–orbit coupling in the valence edge. It and the interface energy are means of the cell's two interfaces. The interface energy is against the bulk semiconductor and the strained contact, whose strain energy is the learned potential's, at the chemical potentials given, which are in the middle of any range that is left free, and against the pure element for any added atoms. That with no reservoir has each cell at the potentials that favour it least, of those that the two crystals allow. A relaxation has settled once its forces are under 0.12 eV/Å and the next step promises under 0.03 eV, or once they are under 0.35 eV/Å and two steps have gained under 0.03 eV.", "check_against_measurements": {"summary": "This method failed its comparison with measurements on such contacts. Against published hole barriers of 38 contacts on bare or terminated diamond, it was 0.62 eV off (root mean square), and 0.31 eV too high on average. The difference between two contacts or terminations was 0.66 eV off, which ties with the 0.67 eV of predicting none. Compounds and interface energies are unchecked. That comparison came before terminated faces were made to keep their order, and a rerun of most of those cases was no better. The calculated gap is 5.30 eV, against a measured 5.47 (as quoted by Baumann and Nemanich, Journal of Applied Physics 83, 2072, 1998). So these values are this method's, and aren't known to be a real contact's.", "properties": {}}, "notes": ["every interface is clean and at 0 K; the search lets the outer 3 to 4 Å of each crystal mix, which for a reactive metal can take up most or all of the contact, as that may be only 11 Å thick", "the search is short and can miss the lowest arrangement, and the barriers have no image lowering or band bending", "the k-mesh is shifted to leave out the zone's centre, so states at a band's very edge aren't sampled; a negative barrier means that the Fermi level lies in the band, and its size is rough", "VASP supplied the band edges' small steps from the k-mesh to the true extrema, and the spin–orbit shift"], "electron_barrier_eV": 3.79, "hole_barrier_eV": 1.51, "hse06_band_gap_eV": 5.3, "interface_energy_J_per_m2": 3.78, "interface_energy_with_no_reservoir_J_per_m2": 4.04, "values_are": "means over the cells", "cells_without_a_result": 0, "barrier_standard_error_eV": 0.1, "barrier_standard_error_is": "from the 0.14 eV by which such a contact's cells usually scatter", "chemical_potentials_against_the_elements_eV": {"C": 0.0, "Nb": -0.33, "Ir": -0.98}, "cells": [{"contact_face": "(100)", "contact_strains_percent": [-2.2, -2.2], "area_angstrom2": 25.4, "formula": "C80Ir5Nb16", "electron_barrier_eV": 3.73, "hole_barrier_eV": 1.57, "interface_energy_J_per_m2": 3.53, "k_mesh": [6, 6, 1], "largest_force_eV_per_angstrom": 0.264, "relaxation_settled": true, "thickest_mixed_layer_angstrom": 0.0, "contact_atoms": 21, "contact_atoms_over_3.6_angstrom_from_the_semiconductors": 13, "structure_from_the_learned_potential": {"lattice_angstrom": [[5.035, 0.0, 0.0], [0.0, 5.035, 0.0], [2.5, -1.266, 31.995]], "species": ["Nb", "Ir", "Nb", "Nb", "Nb", "C", "C", "C", "C", "C", "C", "C", "C", "C", "C", "C", "C", "C", "C", "C", "C", "C", "C", "C", "C", "C", "C", "C", "C", "C", "C", "C", "C", "C", "C", "C", "C", "C", "C", "C", "C", "C", "C", "C", "C", "C", "C", "C", "C", "C", "C", "C", "C", "C", "C", "C", "C", "C", "C", "C", "C", "C", "C", "C", "C", "C", "C", "C", "C", "C", "C", "C", "C", "C", "C", "C", "C", "C", "C", "C", "C", "C", "C", "C", "C", "Nb", "Nb", "Nb", "Ir", "Nb", "Ir", "Nb", "Nb", "Nb", "Nb", "Nb", "Ir", "Nb", "Ir", "Nb", "Nb"], "cartesian_positions_angstrom": [[5.043, 1.264, -11.661], [2.528, 1.269, -10.609], [1.272, 3.783, -10.159], [3.781, 3.784, -10.159], [5.045, 1.263, -9.064], [3.79, 4.609, -7.964], [3.791, 2.942, -7.973], [1.262, 2.95, -7.967], [1.264, 4.616, -7.966], [2.529, 4.945, -7.173], [2.528, 2.608, -7.17], [5.042, 4.942, -7.112], [0.008, 2.606, -7.115], [2.524, 1.26, -6.335], [5.033, 1.261, -6.271], [2.523, 3.776, -6.157], [0.004, 3.769, -6.127], [3.776, 1.261, -5.382], [1.266, 1.261, -5.389], [3.775, 3.773, -5.298], [1.267, 3.774, -5.295], [3.772, 0.007, -4.445], [1.262, 2.507, -4.45], [3.774, 2.509, -4.451], [1.26, 0.01, -4.447], [2.518, 2.518, -3.561], [2.518, 0.0, -3.561], [0.0, 2.518, -3.561], [0.0, 0.0, -3.561], [2.518, 3.777, -2.67], [2.518, 1.259, -2.67], [0.0, 3.777, -2.67], [0.0, 1.259, -2.67], [3.777, 1.259, -1.78], [3.777, 3.777, -1.78], [1.259, 1.259, -1.78], [1.259, 3.777, -1.78], [3.777, 2.518, -0.89], [3.777, 5.036, -0.89], [1.259, 2.518, -0.89], [1.259, 5.036, -0.89], [0.0, 0.0, 0.0], [0.0, 2.518, 0.0], [2.518, 0.0, 0.0], [2.518, 2.518, 0.0], [0.0, 1.259, 0.89], [0.0, 3.777, 0.89], [2.518, 1.259, 0.89], [2.518, 3.777, 0.89], [1.259, 3.777, 1.78], [1.259, 1.259, 1.78], [3.777, 3.777, 1.78], [3.777, 1.259, 1.78], [1.259, 0.0, 2.67], [1.259, 2.518, 2.67], [3.777, 0.0, 2.67], [3.777, 2.518, 2.67], [2.518, 2.518, 3.561], [2.518, 0.0, 3.561], [5.036, 2.518, 3.561], [5.036, 0.0, 3.561], [2.515, 3.793, 4.451], [-0.002, 1.252, 4.451], [5.03, 3.786, 4.446], [2.516, 1.241, 4.449], [3.776, 1.246, 5.34], [1.249, 3.792, 5.337], [3.778, 3.789, 5.337], [1.255, 1.241, 5.34], [3.779, 2.519, 6.18], [1.249, 2.515, 6.18], [3.774, -0.001, 6.286], [1.25, 5.034, 6.295], [2.514, 2.519, 7.02], [5.035, 2.516, 7.045], [2.514, 5.035, 7.174], [5.026, -0.001, 7.235], [2.515, 1.348, 8.006], [2.512, 3.687, 8.007], [5.031, 1.351, 8.058], [5.031, 3.683, 8.056], [1.258, 1.684, 8.861], [1.258, 3.347, 8.863], [3.768, 3.351, 8.865], [3.768, 1.689, 8.863], [2.511, 0.001, 9.964], [1.247, 2.518, 11.062], [3.77, 2.518, 11.061], [5.026, 0.004, 11.5], [2.508, 5.034, 12.559], [2.505, 2.515, 13.801], [5.024, 1.264, 13.841], [5.024, 3.775, 13.842], [2.508, 5.033, 15.114], [1.255, 2.516, 16.447], [3.763, 2.516, 16.446], [5.026, 5.036, 16.446], [2.508, 5.034, 17.781], [2.506, 2.516, 19.091], [5.024, 1.264, 19.054], [5.024, 3.774, 19.052]]}, "structure_relaxed_in_r2scan": {"lattice_angstrom": [[5.035, 0.0, 0.0], [0.0, 5.035, 0.0], [2.518, -1.264, 32.046]], "species": ["Nb", "Ir", "Nb", "Nb", "Nb", "C", "C", "C", "C", "C", "C", "C", "C", "C", "C", "C", "C", "C", "C", "C", "C", "C", "C", "C", "C", "C", "C", "C", "C", "C", "C", "C", "C", "C", "C", "C", "C", "C", "C", "C", "C", "C", "C", "C", "C", "C", "C", "C", "C", "C", "C", "C", "C", "C", "C", "C", "C", "C", "C", "C", "C", "C", "C", "C", "C", "C", "C", "C", "C", "C", "C", "C", "C", "C", "C", "C", "C", "C", "C", "C", "C", "C", "C", "C", "C", "Nb", "Nb", "Nb", "Ir", "Nb", "Ir", "Nb", "Nb", "Nb", "Nb", "Nb", "Ir", "Nb", "Ir", "Nb", "Nb"], "cartesian_positions_angstrom": [[5.035, 1.263, -11.722], [2.517, 1.263, -10.613], [1.276, 3.781, -10.211], [3.758, 3.781, -10.211], [5.034, 1.263, -9.115], [3.782, 4.603, -7.977], [3.791, 2.965, -7.973], [1.251, 2.959, -7.976], [1.243, 4.598, -7.974], [2.512, 4.944, -7.17], [2.521, 2.615, -7.17], [5.029, 4.935, -7.113], [0.003, 2.625, -7.11], [2.517, 1.262, -6.345], [5.04, 1.261, -6.292], [2.518, 3.78, -6.157], [-0.002, 3.781, -6.123], [3.771, 1.259, -5.396], [1.267, 1.264, -5.391], [3.773, 3.778, -5.291], [1.261, 3.779, -5.294], [3.772, 0.012, -4.449], [1.264, 2.513, -4.449], [3.772, 2.508, -4.451], [1.263, 0.012, -4.45], [2.518, 2.518, -3.561], [2.518, 0.0, -3.561], [0.0, 2.518, -3.561], [0.0, 0.0, -3.561], [2.518, 3.777, -2.67], [2.518, 1.259, -2.67], [0.0, 3.777, -2.67], [0.0, 1.259, -2.67], [3.777, 1.259, -1.78], [3.777, 3.777, -1.78], [1.259, 1.259, -1.78], [1.259, 3.777, -1.78], [3.777, 2.518, -0.89], [3.777, 5.036, -0.89], [1.259, 2.518, -0.89], [1.259, 5.036, -0.89], [0.0, 0.0, 0.0], [0.0, 2.518, 0.0], [2.518, 0.0, 0.0], [2.518, 2.518, 0.0], [0.0, 1.259, 0.89], [0.0, 3.777, 0.89], [2.518, 1.259, 0.89], [2.518, 3.777, 0.89], [1.259, 3.777, 1.78], [1.259, 1.259, 1.78], [3.777, 3.777, 1.78], [3.777, 1.259, 1.78], [1.259, 0.0, 2.67], [1.259, 2.518, 2.67], [3.777, 0.0, 2.67], [3.777, 2.518, 2.67], [2.518, 2.518, 3.561], [2.518, 0.0, 3.561], [5.036, 2.518, 3.561], [5.036, 0.0, 3.561], [2.521, 3.79, 4.452], [0.0, 1.245, 4.452], [5.037, 3.79, 4.45], [2.516, 1.245, 4.452], [3.778, 1.24, 5.34], [1.257, 3.79, 5.338], [3.782, 3.79, 5.341], [1.255, 1.243, 5.344], [3.79, 2.515, 6.175], [1.255, 2.518, 6.179], [3.786, -0.003, 6.291], [1.255, 5.032, 6.29], [2.523, 2.514, 7.004], [5.038, 2.516, 7.052], [2.52, 5.033, 7.187], [5.038, -0.002, 7.24], [2.519, 1.363, 7.998], [2.518, 3.666, 7.998], [5.038, 1.349, 8.063], [5.037, 3.683, 8.063], [1.272, 1.7, 8.864], [1.27, 3.337, 8.866], [3.767, 3.335, 8.864], [3.767, 1.698, 8.863], [2.519, -0.001, 10.003], [1.242, 2.517, 11.1], [3.795, 2.517, 11.1], [5.036, -0.001, 11.502], [2.518, 5.035, 12.61], [2.518, 2.517, 13.83], [5.036, 1.263, 13.861], [5.036, 3.772, 13.861], [2.518, 5.035, 15.161], [1.258, 2.517, 16.467], [3.777, 2.517, 16.467], [5.035, 5.035, 16.467], [2.517, 5.035, 17.773], [2.517, 2.517, 19.104], [5.035, 1.263, 19.073], [5.035, 3.772, 19.073]]}}, {"contact_face": "(110)", "contact_strains_percent": [3.7, -2.2], "area_angstrom2": 38.0, "formula": "C110Ir6Nb24", "electron_barrier_eV": 3.85, "hole_barrier_eV": 1.45, "interface_energy_J_per_m2": 4.03, "k_mesh": [6, 4, 1], "largest_force_eV_per_angstrom": 0.287, "relaxation_settled": true, "thickest_mixed_layer_angstrom": 0.3, "contact_atoms": 30, "contact_atoms_over_3.6_angstrom_from_the_semiconductors": 14, "structure_from_the_learned_potential": {"lattice_angstrom": [[5.035, 0.0, 0.0], [0.0, 7.553, 0.0], [-1.252, -1.267, 30.253]], "species": ["Ir", "Ir", "Nb", "Nb", "Nb", "Nb", "C", "Nb", "Nb", "C", "C", "C", "C", "C", "C", "C", "C", "C", "C", "C", "C", "C", "C", "C", "C", "C", "C", "C", "C", "C", "C", "C", "C", "C", "C", "C", "C", "C", "C", "C", "C", "C", "C", "C", "C", "C", "C", "C", "C", "C", "C", "C", "C", "C", "C", "C", "C", "C", "C", "C", "C", "C", "C", "C", "C", "C", "C", "C", "C", "C", "C", "C", "C", "C", "C", "C", "C", "C", "C", "C", "C", "C", "C", "C", "C", "C", "C", "C", "C", "C", "C", "C", "C", "C", "C", "C", "C", "C", "C", "C", "C", "C", "C", "C", "C", "C", "C", "C", "C", "C", "C", "C", "C", "C", "C", "C", "C", "Nb", "Nb", "C", "Nb", "Nb", "Nb", "Nb", "Ir", "Ir", "Nb", "Nb", "Nb", "Nb", "Nb", "Nb", "Ir", "Ir", "Nb", "Nb", "Nb", "Nb", "Nb", "Nb"], "cartesian_positions_angstrom": [[0.02, 5.633, -12.027], [2.484, 1.911, -12.022], [2.504, 6.667, -11.02], [5.034, 0.885, -11.013], [3.773, 3.782, -10.175], [1.254, 3.774, -10.16], [3.759, 7.538, -9.469], [0.114, 6.056, -9.239], [2.409, 1.507, -9.233], [1.253, 7.554, -8.051], [3.774, 7.557, -8.022], [3.78, 4.591, -7.957], [3.773, 2.955, -7.959], [1.277, 4.581, -7.933], [1.232, 2.98, -7.93], [2.507, 7.498, -7.193], [0.006, 0.056, -7.186], [2.524, 4.924, -7.131], [5.026, 2.622, -7.123], [2.514, 2.606, -7.099], [-0.003, 4.942, -7.098], [-0.005, 1.303, -6.275], [2.518, 6.239, -6.283], [5.027, 6.281, -6.266], [2.516, 1.265, -6.258], [2.522, 3.786, -6.129], [5.036, 3.773, -6.127], [3.778, 1.26, -5.36], [1.256, 1.262, -5.366], [1.248, 6.279, -5.374], [3.774, 6.279, -5.365], [1.259, 3.774, -5.284], [3.778, 3.777, -5.273], [3.775, -0.004, -4.475], [1.251, 7.546, -4.466], [3.783, 2.507, -4.424], [1.266, 2.511, -4.432], [1.257, 5.034, -4.444], [3.774, 5.036, -4.43], [2.518, 0.0, -3.561], [2.518, 2.518, -3.561], [2.518, 5.036, -3.561], [0.0, 0.0, -3.561], [0.0, 2.518, -3.561], [0.0, 5.036, -3.561], [2.518, 1.259, -2.67], [2.518, 3.777, -2.67], [2.518, 6.294, -2.67], [0.0, 1.259, -2.67], [0.0, 3.777, -2.67], [5.036, 6.294, -2.67], [3.777, 6.294, -1.78], [3.777, 1.259, -1.78], [3.777, 3.777, -1.78], [1.259, 6.294, -1.78], [1.259, 1.259, -1.78], [1.259, 3.777, -1.78], [3.777, 7.553, -0.89], [3.777, 2.518, -0.89], [3.777, 5.036, -0.89], [1.259, 7.553, -0.89], [1.259, 2.518, -0.89], [1.259, 5.036, -0.89], [0.0, 5.036, 0.0], [0.0, 0.0, 0.0], [0.0, 2.518, 0.0], [2.518, 5.036, 0.0], [2.518, 0.0, 0.0], [2.518, 2.518, 0.0], [0.0, 6.294, 0.89], [0.0, 1.259, 0.89], [0.0, 3.777, 0.89], [2.518, 6.294, 0.89], [2.518, 1.259, 0.89], [2.518, 3.777, 0.89], [1.259, 3.777, 1.78], [1.259, 6.294, 1.78], [1.259, 1.259, 1.78], [3.777, 3.777, 1.78], [3.777, 6.294, 1.78], [3.777, 1.259, 1.78], [1.259, 5.036, 2.67], [1.259, 7.553, 2.67], [1.259, 2.518, 2.67], [3.777, 5.036, 2.67], [3.777, 7.553, 2.67], [3.777, 2.518, 2.67], [2.518, 2.518, 3.561], [2.518, 5.036, 3.561], [2.518, 0.0, 3.561], [5.036, 2.518, 3.561], [5.036, 5.036, 3.561], [5.036, 0.0, 3.561], [5.033, 6.296, 4.406], [2.518, 6.286, 4.408], [5.041, 1.252, 4.478], [2.521, 1.253, 4.476], [2.509, 3.788, 4.48], [5.03, 3.785, 4.48], [1.254, 6.283, 5.249], [3.78, 6.304, 5.252], [1.264, 1.247, 5.374], [3.77, 3.79, 5.371], [3.778, 1.216, 5.392], [1.254, 3.819, 5.392], [1.264, 7.461, 6.213], [3.776, 5.126, 6.219], [1.249, 5.129, 6.246], [3.785, 7.455, 6.252], [3.758, 2.467, 6.306], [1.266, 2.571, 6.298], [2.536, 7.089, 7.046], [2.496, 5.488, 7.046], [0.007, 7.113, 7.068], [5.035, 5.478, 7.07], [5.035, 2.522, 7.131], [2.507, 2.523, 7.164], [3.668, 4.01, 8.347], [1.392, 1.022, 8.358], [5.019, 2.49, 8.583], [2.514, 6.282, 9.274], [5.033, 6.296, 9.293], [1.26, 3.395, 10.136], [3.776, 1.627, 10.144], [3.743, 4.423, 11.135], [1.288, 0.59, 11.142], [3.789, 7.22, 11.995], [1.244, 5.347, 11.992], [5.037, 2.51, 12.796], [2.518, 2.509, 12.85], [3.772, 5.356, 13.79], [1.262, 7.213, 13.795], [3.775, 0.616, 14.683], [1.258, 4.396, 14.681], [3.779, 3.433, 15.578], [1.256, 1.582, 15.584], [5.036, 6.288, 16.528], [2.519, 6.284, 16.579], [3.762, 1.568, 17.384], [1.273, 3.444, 17.38]]}, "structure_relaxed_in_r2scan": {"lattice_angstrom": [[5.035, 0.0, 0.0], [0.0, 7.553, 0.0], [-1.265, -1.272, 30.223]], "species": ["Ir", "Ir", "Nb", "Nb", "Nb", "Nb", "C", "Nb", "Nb", "C", "C", "C", "C", "C", "C", "C", "C", "C", "C", "C", "C", "C", "C", "C", "C", "C", "C", "C", "C", "C", "C", "C", "C", "C", "C", "C", "C", "C", "C", "C", "C", "C", "C", "C", "C", "C", "C", "C", "C", "C", "C", "C", "C", "C", "C", "C", "C", "C", "C", "C", "C", "C", "C", "C", "C", "C", "C", "C", "C", "C", "C", "C", "C", "C", "C", "C", "C", "C", "C", "C", "C", "C", "C", "C", "C", "C", "C", "C", "C", "C", "C", "C", "C", "C", "C", "C", "C", "C", "C", "C", "C", "C", "C", "C", "C", "C", "C", "C", "C", "C", "C", "C", "C", "C", "C", "C", "C", "Nb", "Nb", "C", "Nb", "Nb", "Nb", "Nb", "Ir", "Ir", "Nb", "Nb", "Nb", "Nb", "Nb", "Nb", "Ir", "Ir", "Nb", "Nb", "Nb", "Nb", "Nb", "Nb"], "cartesian_positions_angstrom": [[0.015, 5.628, -12.034], [2.5, 1.904, -12.03], [2.517, 6.629, -11.005], [5.036, 0.91, -11.006], [3.777, 3.767, -10.198], [1.259, 3.765, -10.173], [3.773, 7.531, -9.506], [0.122, 6.028, -9.214], [2.42, 1.513, -9.194], [1.26, 7.545, -8.081], [3.776, 7.556, -8.046], [3.786, 4.601, -7.96], [3.762, 2.958, -7.952], [1.279, 4.559, -7.935], [1.237, 2.984, -7.935], [2.508, 7.499, -7.203], [0.012, 0.054, -7.207], [2.526, 4.934, -7.135], [5.023, 2.619, -7.13], [2.514, 2.616, -7.091], [-0.001, 4.929, -7.096], [-0.002, 1.304, -6.287], [2.513, 6.244, -6.289], [5.03, 6.279, -6.281], [2.521, 1.269, -6.272], [2.52, 3.788, -6.128], [5.03, 3.764, -6.121], [3.779, 1.261, -5.369], [1.255, 1.264, -5.377], [1.256, 6.28, -5.38], [3.774, 6.279, -5.379], [1.259, 3.777, -5.28], [3.773, 3.774, -5.279], [3.776, -0.01, -4.473], [1.258, 7.547, -4.476], [3.775, 2.509, -4.437], [1.263, 2.508, -4.44], [1.255, 5.042, -4.438], [3.778, 5.039, -4.438], [2.518, 0.0, -3.561], [2.518, 2.518, -3.561], [2.518, 5.036, -3.561], [0.0, 0.0, -3.561], [0.0, 2.518, -3.561], [0.0, 5.036, -3.561], [2.518, 1.259, -2.67], [2.518, 3.777, -2.67], [2.518, 6.294, -2.67], [0.0, 1.259, -2.67], [0.0, 3.777, -2.67], [5.036, 6.294, -2.67], [3.777, 6.294, -1.78], [3.777, 1.259, -1.78], [3.777, 3.777, -1.78], [1.259, 6.294, -1.78], [1.259, 1.259, -1.78], [1.259, 3.777, -1.78], [3.777, 7.553, -0.89], [3.777, 2.518, -0.89], [3.777, 5.036, -0.89], [1.259, 7.553, -0.89], [1.259, 2.518, -0.89], [1.259, 5.036, -0.89], [0.0, 5.036, 0.0], [0.0, 0.0, 0.0], [0.0, 2.518, 0.0], [2.518, 5.036, 0.0], [2.518, 0.0, 0.0], [2.518, 2.518, 0.0], [0.0, 6.294, 0.89], [0.0, 1.259, 0.89], [0.0, 3.777, 0.89], [2.518, 6.294, 0.89], [2.518, 1.259, 0.89], [2.518, 3.777, 0.89], [1.259, 3.777, 1.78], [1.259, 6.294, 1.78], [1.259, 1.259, 1.78], [3.777, 3.777, 1.78], [3.777, 6.294, 1.78], [3.777, 1.259, 1.78], [1.259, 5.036, 2.67], [1.259, 7.553, 2.67], [1.259, 2.518, 2.67], [3.777, 5.036, 2.67], [3.777, 7.553, 2.67], [3.777, 2.518, 2.67], [2.518, 2.518, 3.561], [2.518, 5.036, 3.561], [2.518, 0.0, 3.561], [5.036, 2.518, 3.561], [5.036, 5.036, 3.561], [5.036, 0.0, 3.561], [5.034, 6.294, 4.395], [2.516, 6.294, 4.398], [5.033, 1.249, 4.486], [2.512, 1.249, 4.485], [2.514, 3.787, 4.481], [5.027, 3.787, 4.481], [1.254, 6.284, 5.238], [3.78, 6.309, 5.24], [1.253, 1.253, 5.393], [3.771, 3.782, 5.387], [3.771, 1.215, 5.397], [1.255, 3.818, 5.389], [1.252, 7.451, 6.211], [3.774, 5.138, 6.202], [1.244, 5.134, 6.238], [3.783, 7.454, 6.248], [3.755, 2.465, 6.317], [1.26, 2.578, 6.318], [2.534, 7.08, 7.049], [2.493, 5.5, 7.046], [0.008, 7.116, 7.076], [5.026, 5.469, 7.068], [5.026, 2.53, 7.156], [2.503, 2.504, 7.192], [3.69, 4.02, 8.291], [1.4, 0.988, 8.35], [5.015, 2.455, 8.613], [2.515, 6.266, 9.285], [5.031, 6.272, 9.308], [1.253, 3.418, 10.119], [3.775, 1.584, 10.12], [3.75, 4.407, 11.14], [1.268, 0.579, 11.154], [3.783, 7.218, 11.994], [1.234, 5.326, 11.982], [5.029, 2.496, 12.812], [2.51, 2.497, 12.826], [3.765, 5.346, 13.77], [1.256, 7.196, 13.775], [3.768, 0.608, 14.668], [1.25, 4.384, 14.67], [3.773, 3.419, 15.564], [1.247, 1.57, 15.566], [5.028, 6.272, 16.511], [2.51, 6.271, 16.526], [3.752, 1.548, 17.351], [1.267, 3.442, 17.347]]}}], "notes_on_the_results": {"notes": ["the search could add or remove atoms at the chemical potentials given, as if from a reservoir, and the interface energy includes what that gained; had the two crystals been their only source, with pure elements left over, the same cells would give 4.04 J/m², or less if those elements reacted in turn"]}, "run_times": ["structure search with the learned potential PET-MAD, 2 runs (101 to 140 atoms): 599 to 862 s each on 16 vCPUs (AMD EPYC).", "r²SCAN relaxation in our DFT code, 2 runs (101 to 140 atoms): 307 to 348 s each on 16 vCPUs (AMD EPYC).", "r²SCAN single point in our DFT code (101 atoms): 270 s on 16 vCPUs (Intel Xeon).", "r²SCAN single point in our DFT code (140 atoms): 98 s on 16 vCPUs (AMD EPYC)."]}